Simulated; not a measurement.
{"formula": "La2Pt2Au", "space_group": "P4/mbm", "property": "optical response and colour of a metal", "method": {"name": "r²SCAN", "program": "dft", "known_error": "In our tests on 21 metals, its reflectance near 633 nm missed the measured one by 4 percentage points in the median, but by 19 to 28 in copper, TiN and AuAl₂, and in an earlier test by 38 in VN."}, "notes": ["The spectrum is that of independent particles, without local fields or spin–orbit coupling. The free electrons' damping isn't calculated, but taken as 0.1 eV. The transitions between bands are smeared by 0.1 eV, and their lifetimes, which would smooth peaks and dips, are left out.", "A reflectance is a flat surface's at normal incidence, and the colour is that of its mirror reflection in daylight. They and ε are means over polarisations. The film is free-standing and has that mean ε, and the sunlight is AM1.5G. The sphere is far smaller than the wavelength, and a value for a range is a mean over photon energy. The dip is the lowest clear local minimum from 390 to 750 nm, and its place is only rough.", "r²SCAN puts the filled d bands of Au too high, so any transitions from them begin too low, in a true metal by some tenths of an eV. r²SCAN misplaces the f levels of La, so the transitions from or to them are unreliable.", "The lowest plasmon is taken as the first energy at which ε₁ rises through zero with an ε₂ under 2, or under 5 if that zero is sharp. The strongest peak of energy loss can lie far higher. Over 8 eV ε₁ often grazes zero, so the plasmon can be many eV wide, and another zero could have counted. Its energy hasn't been tested against measurement."], "values": {"unscreened_plasma_energy_of_free_electrons_eV": 3.73, "least_unscreened_plasma_energy_over_polarisations_eV": 3.6, "polarisation_of_plasmon_and_onset": "none, as they are those of the mean ε", "lowest_plasmon_eV": 11.09, "interband_onset_eV": null, "reflectance_percent": {"450 nm": 46, "550 nm": 42, "633 nm": 50, "650 nm": 50}, "permittivity_at_633_nm": {"ε1": -1.9, "ε2": 13}, "dip_in_reflectance": {"wavelength_nm": 520, "reflectance_percent": 41}, "interband_ε2": {"0.5 eV": 58, "0.75 eV": 38, "1 eV": 44, "1.25 eV": 24, "1.5 eV": 15, "2 eV": 12, "3 eV": 13, "5 eV": 8.0}, "plasmonic_quality_−ε1/ε2_at_633_nm": 0.15, "colour_CIELAB": {"L*": 72, "a*": 6, "b*": -1, "C*": 6}, "sunlight_absorbed_by_an_opaque_piece_percent": 44, "daylight_through_a_10_nm_film_percent": 38, "width_of_hyperbolic_range_eV": 0.0, "absorption_of_a_small_sphere_in_water_um2_per_um3": {"400 to 700 nm": 17, "700 to 1350 nm": 7.0}, "mean_interband_ε2_from_800_to_2500_nm": 34}, "structure": {"cell": {"a": 7.863, "c": 3.874}, "sites": [["La", "4g", 0.1747, 0.6747, 0], ["Pt", "4h", 0.3708, 0.8708, 0.5], ["Au", "2b", 0, 0, 0.5]], "relaxed_in": "r²SCAN", "starting_structure": "a calculated one from the Alexandria database"}, "ground_state": {"method": "r²SCAN", "program": "dft", "energy_above_hull_meV_per_atom": 3, "magnetic_order": "none"}, "notes_on_the_results": {"notes": ["The free electrons' plasma energy is 3.73 eV (3.6 across c and 4.0 along c). The mean ε₁ first rises through zero at 2.10 eV, but with an ε₂ of 11 that is too damped to count as a plasmon. The lowest zero that is sharp, or has little loss, is the plasmon at 11.09 eV.", "Up to 8 eV, the mean ε₂ of the transitions between bands has a local peak of 14 at 2.7 eV. It is already over 1 at 0.3 eV, the lowest energy that is looked at, so no onset is given. A clear window, in which it stays under 1 just above the plasmon, is looked for only where the plasmon lies under 5 eV.", "At 633 nm, by axis, ε is −5.6 + 14i across c and 5.5 + 9.4i along c. Depending on the polarisation, it reflects 58% across c and 35% along c, a contrast of 23 points.", "The absorption of a small sphere of it in water has no strong, clear peak between 0.5 and 5 eV, but rises to 62 μm² per μm³ by 5 eV. The sphere's plasmon needs ε₁ near −3.5 and a small ε₂.", "From 1.46 eV to 2.31 eV, ε₁ is negative for one polarisation and positive for another, and that is the widest of several such stretches. But to count as hyperbolic it has to be larger in size than ε₂ in both, and no such range is 0.05 eV wide. Within that stretch it comes nearest at 2.00 eV, where ε is −5.4 + 13i across c and 5.9 + 9.1i along c."]}, "run_times": {"this_property": ["r²SCAN single point with independent-particle optics (10 atoms, 252 k-points, 63-point k-mesh for the optics, 215 bands, k·p interpolation between the k-points): 2.0 min on 4 vCPUs (AMD EPYC)."]}}